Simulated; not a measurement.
{"formula": "Ni2MnV3(PO4)6", "space_group": "P1", "property": "band gap", "method": {"name": "HSE06, without phonons or spin–orbit coupling", "program": "dft", "known_error": "In our tests on 44 magnetic insulators of 3d metals, HSE06 missed the measured gap, mostly an edge of absorption, by 0.7 eV on average, and was usually too wide."}, "notes": ["The least direct gap is taken within one spin.", "HSE06's band edges were sought on its k-mesh, at points where the ground state's bands lie at or near their edges, and where its own levels pointed to a narrower gap. So a place that symmetry doesn't fix is usually taken from those bands, and is only rough.", "HSE06 can hold up moments and open a false gap in a compound that is really a metal, as many with one d electron or a mixed valence are.", "Coordinates of k are in the reciprocal axes of the conventional cell.", "The remaining notes are on the crystal's structure and ground state.", "r²SCAN+U can choose the wrong magnetic order, or give one to a crystal that really has none.", "With a U, an order of the d orbitals can distort a crystal far more than it really does."], "caution": "The crystal's structure or ground state is in some doubt; see the notes after the results.", "values": {"band_gap_eV": 1.6, "gap_type": "indirect, but nearly direct", "valence_top_at": "zone-boundary point k = (0.5, 0.5, 0.5)", "conduction_bottom_at": "zone-boundary point k = (0, 0.5, 0.5)", "least_direct_gap_eV": 1.61, "least_direct_gap_at": "near k = (0.61, 0.25, 0.34)", "sizes_of_the_largest_moments_within_atomic_spheres_μB": {"Mn": 3.29, "Ni": 1.77, "V": 1.5}}, "structure": {"cell": {"a": 8.284, "b": 8.35, "c": 8.459, "alpha": 60.62, "beta": 61.43, "gamma": 61.52}, "sites": [["Ni", "1a", 0, 0, 0], ["Ni", "1a", 0.4979, 0.5035, 0.4989], ["Mn", "1a", 0.1364, 0.1446, 0.1429], ["V", "1a", 0.3559, 0.3582, 0.3557], ["V", "1a", 0.6414, 0.6473, 0.6412], ["V", "1a", 0.8573, 0.8629, 0.8588], ["P", "1a", 0.0469, 0.752, 0.4568], ["P", "1a", 0.2499, 0.5423, 0.9567], ["P", "1a", 0.4545, 0.0435, 0.7456], ["P", "1a", 0.5402, 0.9598, 0.2478], ["P", "1a", 0.7508, 0.4573, 0.0416], ["P", "1a", 0.9503, 0.254, 0.5455], ["O", "1a", 0.0125, 0.81, 0.6148], ["O", "1a", 0.0555, 0.9156, 0.2582], ["O", "1a", 0.09, 0.7401, 0.9476], ["O", "1a", 0.1158, 0.3262, 0.4944], ["O", "1a", 0.1854, 0.3824, 0.9929], ["O", "1a", 0.2478, 0.5902, 0.4328], ["O", "1a", 0.2581, 0.0463, 0.8976], ["O", "1a", 0.3226, 0.4966, 0.1147], ["O", "1a", 0.3828, 0.9959, 0.181], ["O", "1a", 0.4095, 0.5639, 0.7578], ["O", "1a", 0.441, 0.244, 0.5824], ["O", "1a", 0.4924, 0.1189, 0.3203], ["O", "1a", 0.5105, 0.8839, 0.6681], ["O", "1a", 0.5562, 0.7598, 0.4121], ["O", "1a", 0.588, 0.4365, 0.2395], ["O", "1a", 0.6124, 0.0042, 0.8138], ["O", "1a", 0.6806, 0.5055, 0.8811], ["O", "1a", 0.7392, 0.9505, 0.0921], ["O", "1a", 0.751, 0.4179, 0.5672], ["O", "1a", 0.8148, 0.6148, 0.0094], ["O", "1a", 0.8871, 0.6805, 0.4973], ["O", "1a", 0.9103, 0.2582, 0.0527], ["O", "1a", 0.9441, 0.0953, 0.7441], ["O", "1a", 0.978, 0.1912, 0.395]], "relaxed_in": "r²SCAN+U (U = 2.4 eV on Ni, 1.7 eV on Mn and 1 eV on V)", "starting_structure": "a calculated one from the Materials Project"}, "ground_state": {"method": "r²SCAN+U", "program": "dft", "energy_above_hull_meV_per_atom": 35, "band_gap_eV": 0.36, "magnetic_order": "ferromagnetic", "kind_of_order_is_decided_in_this_method": false}, "notes_on_the_results": {"notes": ["Both edges belong to the majority spin.", "The remaining notes are on the crystal's structure and ground state.", "The crystal's relaxation began in space group R3 with 36 atoms in the primitive cell, and didn't keep that symmetry.", "The magnetic order is undecided, since the lowest states are too close to rank with confidence."]}, "run_times": {"this_property": ["HSE06 single point with band energies (36 atoms, 3×3×3 k-mesh, bands at 9 k-points, spin-polarised): 3.0 min on 32 vCPUs (AMD EPYC)."]}}